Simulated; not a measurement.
{"material": "amorphous SiO₂/largely crystalline HfO₂ with an oxide layer of Ta, at 3.6×10¹⁴ cations/cm²", "family": "thinner and thicker dipole layers between amorphous silica and largely crystalline hafnia", "design": {"dopant": "Ta", "codopant": null, "share": 50, "cations": 4}, "added_cations_1e14_per_cm2": {"Ta": 3.63}, "method": "Learned potentials made this structure. NEP89 quenched the two films, and PET-MAD relaxed them, and then, with every mass set to 25 u, melted the middle of the stack at 5000 K, held it at 3200 K for 4.5 ps, cooled it to 1400 K in 9 ps and then to 100 K, and relaxed it. r²SCAN at 500 eV (PAW, Γ point, dipole correction) then relaxed it for up to 12 steps, towards 0.12 eV/Å. Atoms tagged 0 stayed where the potentials put them, and those tagged 2 moved as one body. The undoped stacks' and crystalline oxides' values were calculated beforehand in the DFT code, with the same PAW files. A threshold shift is the vacuum step of a blank, which is the same stack with a layer of HfO₂, less this stack's. The blank's layer has as many cations as this one. What HSE06 adds to the blank is taken from a blank with eight. No cell was tested for whether bonds still join the silica to the hafnia.", "check_against_measurements": "At this dose the method failed its check. With La, Al and Y, mean shifts from the blank were 0.165 V off, where predicting no shift gives 0.166, though the three came out in the measured order. From the stack with no layer, which wasn't the check's zero, they were 0.05 V off. The measured values were interpolated or scaled from other doses, and the other elements and quantities are unchecked at this one. Measured with Ta alone, in other stacks: about +0.1 V from a cap of unknown dose (Sato et al., VLSI Symposium 2008).", "limits": "There is no silicon channel, gate metal or fixed charge, and the layer was put at the interface by hand. The potentials have no explicit long-range electrostatics. PET-MAD's energies favour large dipoles more than r²SCAN's do, so it probably exaggerates differences between layers. The slab's free faces can set its gap. The melt's height is fixed by an assumed volume for each oxide, which the added thickness mostly repeats.", "note": "This is one small glass. Its step scatters from glass to glass by 0.6 to 1.2 V, depending on the layer, so only the mean of many is a prediction. A state's shares are as the DFT code divides it among the atoms, and another division would give other shares.", "zero_of_the_shifts": "The blank only adds HfO₂ to HfO₂, which should shift nothing, yet its vacuum step lies 0.21 ± 0.05 V from that of the stack with no layer, for an unknown cause. So the zero of these shifts is unsure by about that much, and those from the blank were mostly more negative than the measured ones.", "threshold_shift_of_all_cells_V": {"mean": -0.264, "standard_error": 0.068, "cells": 128, "mean_from_the_stack_with_no_layer": -0.051}, "r2SCAN": {"vacuum_step_hafnia_less_silica_eV": -1.018, "slab_gap_eV": 3.476, "highest_filled_state_shares": {"Si": 0.0, "O": 0.95, "Hf": 0.05, "Ta": 0.0}, "lowest_empty_state_shares": {"Si": 0.01, "O": 0.33, "Hf": 0.04, "Ta": 0.62}, "threshold_shift_V": -0.568, "largest_force_left_eV_per_angstrom": 0.72, "dopants": {"Ta": {"effective_coordination_number": 4.81, "oxygen_bond_angstrom": 1.931, "share_of_its_oxygens_on_Si": 0.39, "share_of_its_oxygens_on_Hf": 0.56}}, "Si_O_Si_bridges": 43, "oxygens_on_one_Si": 10, "O_O_bonds": 0}, "structure_from_the_learned_potentials": {"cell_angstrom": [10.5, 10.5, 28.0], "elements": "Si Si Si Si O Si O O O O O O O O Si O Si O O O O Si Si O Si O Si Si O Si O Si O O Si O O Si Si O Si O O O Si O Si O O O O O O O O Si O O O Si O O O O O O Si O O O Si O O O O Hf Hf Hf O O Hf O Hf O Hf O O Hf O O Hf Hf O O Hf Hf O O Hf Hf O O O O Hf O O Hf O Hf O O Hf O O O O O O O Hf O O O O Hf Hf O O O O O Hf Hf O O O O O O O O Hf Hf O O Ta O O Ta O O O O O Ta Ta O", "tags": "10110101010010101001100110010000001010010001110011011111001011010101111012222222211112211112212111111122111221212121221211121121221112221212222211111111111111", "positions_angstrom": [[7.17, 10.449, 10.597], [0.029, 0.477, 6.318], [3.182, 2.337, 11.856], [1.288, 1.014, 9.91], [0.359, 4.674, 5.679], [9.306, 2.707, 11.059], [9.82, 3.483, 7.701], [7.943, 1.319, 11.394], [0.684, 6.24, 7.889], [7.247, 1.24, 13.973], [0.181, 1.954, 5.667], [3.672, 9.9, 7.97], [8.044, 6.039, 11.468], [10.15, 7.222, 5.69], [3.871, 4.248, 9.411], [7.643, 7.976, 5.768], [9.296, 5.646, 10.509], [6.54, 6.491, 7.566], [8.519, 3.264, 5.398], [5.789, 10.467, 9.761], [1.083, 9.066, 11.797], [5.299, 6.483, 8.578], [2.772, 0.63, 7.369], [2.143, 2.949, 12.97], [8.045, 0.399, 12.825], [7.267, 3.893, 7.62], [9.726, 9.904, 8.839], [1.408, 6.221, 9.367], [4.418, 3.445, 8.07], [9.18, 8.419, 6.195], [9.658, 9.838, 5.519], [4.358, 3.107, 6.499], [4.987, 6.878, 5.487], [2.139, 1.494, 8.597], [7.42, 5.581, 12.921], [1.559, 10.446, 6.527], [2.964, 7.678, 12.741], [0.732, 6.16, 6.259], [6.57, 6.749, 5.978], [5.23, 8.005, 9.161], [3.713, 6.039, 6.15], [9.44, 8.628, 7.814], [3.912, 6.239, 7.754], [3.814, 3.283, 10.722], [4.514, 9.439, 9.355], [2.373, 7.372, 10.009], [8.556, 4.02, 8.575], [9.779, 0.637, 7.763], [7.055, 9.786, 12.097], [6.27, 6.564, 13.421], [2.232, 6.563, 5.757], [10.483, 1.84, 10.341], [5.091, 5.335, 9.709], [9.52, 10.33, 13.1], [8.226, 3.07, 9.837], [0.088, 9.061, 13.067], [7.074, 5.351, 5.327], [8.817, 5.601, 8.898], [9.89, 4.255, 11.116], [9.993, 3.36, 6.09], [0.161, 6.496, 10.408], [2.329, 1.15, 11.161], [3.708, 4.437, 5.802], [0.679, 10.022, 9.551], [3.584, 1.677, 6.41], [8.529, 5.382, 14.066], [7.146, 3.866, 5.996], [2.341, 4.862, 9.396], [3.579, 9.399, 10.69], [8.428, 9.894, 9.785], [2.486, 8.341, 11.328], [5.812, 2.971, 5.766], [3.972, 8.179, 18.629], [0.757, 6.576, 22.62], [7.76, 6.576, 22.613], [4.26, 10.457, 21.142], [6.009, 2.622, 22.243], [7.759, 10.459, 21.144], [6.009, 4.093, 20.85], [9.511, 6.621, 20.657], [9.508, 2.622, 22.249], [9.595, 2.468, 12.747], [2.348, 7.029, 18.58], [7.805, 0.07, 19.009], [9.583, 6.745, 18.579], [6.01, 6.62, 20.657], [9.51, 4.093, 20.859], [4.267, 4.412, 17.079], [9.823, 5.714, 16.845], [4.397, 5.512, 18.926], [4.231, 9.498, 17.184], [7.76, 5.207, 21.14], [7.755, 3.77, 22.67], [2.243, 8.349, 16.512], [0.76, 5.209, 21.145], [5.786, 7.172, 15.262], [2.402, 0.246, 16.917], [0.804, 0.324, 19.036], [9.556, 6.784, 15.042], [2.352, 1.537, 18.495], [1.096, 6.528, 14.763], [4.959, 2.981, 18.193], [2.506, 1.373, 20.66], [2.508, 9.345, 20.859], [7.814, 9.317, 17.018], [5.891, 5.715, 16.736], [0.377, 3.822, 15.233], [0.757, 10.46, 21.146], [6.011, 1.37, 20.66], [6.148, 6.681, 18.553], [2.505, 6.624, 20.662], [3.925, 6.104, 15.003], [4.259, 5.208, 21.141], [2.502, 5.616, 17.139], [4.261, 6.574, 22.615], [0.683, 1.081, 15.01], [9.508, 9.344, 20.854], [4.26, 3.767, 22.668], [4.173, 0.401, 18.861], [6.01, 9.342, 20.853], [6.201, 1.509, 18.497], [5.935, 8.24, 17.161], [7.753, 5.561, 19.053], [0.758, 1.327, 22.62], [9.552, 0.229, 16.885], [9.441, 1.407, 18.564], [2.509, 2.621, 22.246], [6.098, 0.182, 16.94], [7.758, 9.018, 22.67], [0.756, 9.019, 22.671], [7.87, 2.52, 18.161], [0.457, 2.732, 18.299], [0.906, 4.349, 17.199], [2.508, 7.872, 22.247], [4.26, 9.016, 22.669], [0.759, 3.77, 22.673], [8.004, 7.994, 18.443], [7.759, 1.327, 22.619], [0.747, 5.374, 19.035], [4.258, 1.325, 22.614], [2.509, 4.094, 20.856], [9.508, 1.373, 20.663], [6.009, 7.87, 22.243], [9.508, 7.871, 22.243], [9.723, 7.766, 13.276], [1.133, 9.24, 14.361], [2.698, 7.445, 14.674], [2.614, 3.1, 17.127], [0.652, 7.963, 18.745], [5.92, 2.645, 13.763], [4.506, 1.913, 12.749], [4.375, 8.672, 15.173], [9.986, 8.43, 16.363], [5.222, 3.292, 15.272], [6.708, 4.029, 12.81], [0.559, 2.559, 13.961], [0.773, 9.853, 16.188], [7.731, 7.947, 15.432]]}, "structure_after_r2SCAN": {"cell_angstrom": [10.5, 10.5, 28.0], "elements": "Si Si Si Si O Si O O O O O O O O Si O Si O O O O Si Si O Si O Si Si O Si O Si O O Si O O Si Si O Si O O O Si O Si O O O O O O O O Si O O O Si O O O O O O Si O O O Si O O O O Hf Hf Hf O O Hf O Hf O Hf O O Hf O O Hf Hf O O Hf Hf O O Hf Hf O O O O Hf O O Hf O Hf O O Hf O O O O O O O Hf O O O O Hf Hf O O O O O Hf Hf O O O O O O O O Hf Hf O O Ta O O Ta O O O O O Ta Ta O", "tags": "10110101010010101001100110010000001010010001110011011111001011010101111012222222211112211112212111111122111221212121221211121121221112221212222211111111111111", "positions_angstrom": [[7.156, 10.38, 10.58], [0.029, 0.477, 6.318], [3.214, 2.324, 11.815], [1.302, 0.987, 9.896], [0.359, 4.674, 5.679], [9.422, 2.788, 10.988], [9.82, 3.483, 7.701], [7.804, 1.238, 11.362], [0.684, 6.24, 7.889], [7.287, 1.128, 13.93], [0.181, 1.954, 5.667], [3.672, 9.9, 7.97], [8.095, 5.997, 11.351], [10.15, 7.222, 5.69], [3.886, 4.259, 9.404], [7.643, 7.976, 5.768], [9.386, 5.678, 10.454], [6.54, 6.491, 7.566], [8.519, 3.264, 5.398], [5.809, 10.455, 9.701], [1.186, 9.208, 11.73], [5.299, 6.483, 8.578], [2.772, 0.63, 7.369], [2.183, 2.99, 12.894], [8.035, 0.293, 12.752], [7.267, 3.893, 7.62], [9.726, 9.904, 8.839], [1.45, 6.265, 9.336], [4.418, 3.445, 8.07], [9.18, 8.419, 6.195], [9.658, 9.838, 5.519], [4.358, 3.107, 6.499], [4.987, 6.878, 5.487], [2.139, 1.494, 8.597], [7.385, 5.513, 12.728], [1.559, 10.446, 6.527], [2.921, 7.598, 12.59], [0.732, 6.16, 6.259], [6.57, 6.749, 5.978], [5.239, 8.003, 9.141], [3.713, 6.039, 6.15], [9.44, 8.628, 7.814], [3.912, 6.239, 7.754], [3.837, 3.266, 10.679], [4.538, 9.441, 9.327], [2.4, 7.466, 9.882], [8.556, 4.02, 8.575], [9.779, 0.637, 7.763], [7.09, 9.622, 12.049], [6.179, 6.487, 13.063], [2.232, 6.563, 5.757], [10.488, 1.818, 10.266], [5.109, 5.337, 9.705], [9.554, 10.334, 13.002], [8.255, 3.098, 9.87], [0.159, 9.096, 12.969], [7.074, 5.351, 5.327], [8.817, 5.601, 8.898], [10.063, 4.296, 11.007], [9.993, 3.36, 6.09], [0.213, 6.578, 10.37], [2.328, 1.147, 11.147], [3.708, 4.437, 5.802], [0.697, 10.005, 9.506], [3.584, 1.677, 6.41], [8.44, 5.44, 13.933], [7.146, 3.866, 5.996], [2.368, 4.9, 9.408], [3.638, 9.432, 10.676], [8.438, 9.861, 9.774], [2.509, 8.387, 11.237], [5.812, 2.971, 5.766], [4.159, 8.097, 18.252], [0.842, 6.597, 22.136], [7.845, 6.597, 22.129], [4.345, 10.478, 20.658], [6.094, 2.642, 21.759], [7.844, 10.48, 20.66], [6.094, 4.113, 20.366], [9.597, 6.642, 20.173], [9.594, 2.642, 21.766], [9.579, 2.463, 12.616], [2.408, 7.117, 18.167], [7.858, 0.174, 18.543], [9.651, 6.925, 18.137], [6.096, 6.641, 20.173], [9.595, 4.113, 20.375], [4.275, 4.479, 16.654], [9.81, 5.766, 16.498], [4.516, 5.424, 18.48], [4.327, 9.486, 16.823], [7.845, 5.228, 20.656], [7.84, 3.79, 22.186], [2.284, 8.385, 16.362], [0.845, 5.23, 20.662], [5.814, 7.202, 14.871], [2.697, 0.346, 16.405], [0.908, 0.299, 18.158], [9.53, 6.874, 14.756], [2.651, 1.715, 17.882], [1.08, 6.469, 14.572], [4.565, 2.767, 17.812], [2.591, 1.393, 20.176], [2.593, 9.366, 20.375], [7.861, 9.369, 16.66], [5.952, 5.729, 16.31], [0.175, 3.807, 14.963], [0.842, 10.48, 20.662], [6.096, 1.39, 20.176], [6.238, 6.709, 18.109], [2.591, 6.644, 20.178], [3.96, 6.067, 14.713], [4.344, 5.229, 20.657], [2.563, 5.693, 16.742], [4.346, 6.595, 22.132], [0.779, 1.077, 14.899], [9.594, 9.364, 20.37], [4.345, 3.788, 22.184], [4.274, 0.32, 18.49], [6.095, 9.362, 20.369], [6.194, 1.551, 18.046], [6.033, 8.271, 16.719], [7.84, 5.601, 18.587], [0.844, 1.348, 22.137], [9.47, 0.323, 16.444], [9.447, 1.579, 18.066], [2.594, 2.642, 21.762], [6.105, 0.23, 16.525], [7.843, 9.039, 22.186], [0.841, 9.04, 22.187], [7.832, 2.597, 17.633], [0.576, 2.8, 17.906], [0.92, 4.464, 16.796], [2.593, 7.892, 21.763], [4.345, 9.037, 22.186], [0.845, 3.79, 22.189], [7.982, 8.071, 18.14], [7.845, 1.347, 22.135], [0.819, 5.482, 18.584], [4.344, 1.346, 22.131], [2.594, 4.115, 20.373], [9.594, 1.393, 20.179], [6.095, 7.891, 21.759], [9.593, 7.891, 21.759], [9.825, 7.755, 12.969], [1.111, 9.188, 14.308], [2.672, 7.396, 14.507], [2.579, 3.21, 16.436], [0.756, 8.077, 18.498], [6.016, 2.554, 13.601], [4.541, 1.848, 12.661], [4.347, 8.638, 14.844], [9.93, 8.441, 16.29], [5.356, 3.256, 15.095], [6.787, 3.934, 12.621], [0.577, 2.518, 13.807], [0.836, 9.977, 16.203], [7.772, 8.057, 14.996]]}, "run_times": ["melt and quench of 2 cells with the learned potential PET-MAD, 64 runs (158 atoms): 1,997 to 5,531 s each on 4 vCPUs (AMD EPYC, Intel Xeon).", "r²SCAN relaxation, 128 runs (158 atoms): 118 to 1,079 s each on 16 vCPUs (AMD EPYC, Intel Xeon).", "HSE06 single point, 4 runs (158 atoms): 459 to 984 s each on 16 vCPUs (AMD EPYC, Intel Xeon)."]}